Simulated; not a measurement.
{"formula": "Bi2Ge2O7", "space_group": "C2/m", "property": "large polarons", "method": {"name": "r²SCAN, by Fröhlich's model and Feynman's solution of it, from the band masses, the Born charges and the vibrations at Γ", "program": "dft", "known_error": "In our tests on six simple semiconductors and halides, the electrons' coupling lay within 20% of the value that follows from measurements in five (listed by Devreese, arXiv:cond-mat/0004497) and was half of it in CuCl (whose measured phonon we took from memory), and holes, edges of d or f bands and compounds of Pb, Bi or Po weren't tested."}, "notes": ["Spin–orbit coupling is left out. Where an edge is made of the levels of Bi, other than s levels, it can change that carrier's mass severalfold, and the other values change with the mass.", "Masses are in electron masses, at the polar phonons' energy from each band edge, and α is the Fröhlich coupling. The model leaves out short-range forces, which can trap a carrier whatever its α.", "Here k is in the reciprocal vectors of the cell that is given.", "The remaining notes are on the crystal's structure and ground state.", "With spin–orbit coupling a gap in r²SCAN is usually too narrow, so it needn't be nearer the real one than the gap without."], "caution": "The crystal's structure or ground state is in some doubt; see the notes after the results.", "values": {"electron_frohlich_coupling": 2.2, "electron_polaron_binding_meV": 119, "electron_polaron_mass_m_e": 0.81, "hole_frohlich_coupling": 3.47, "hole_polaron_binding_meV": 190, "hole_polaron_mass_m_e": 2.9, "mean_longitudinal_polar_phonon_meV": 53}, "structure": {"cell": {"a": 7.324, "b": 9.102, "c": 4.935, "beta": 99.45}, "sites": [["Bi", "4g", 0, 0.2992, 0], ["Ge", "4i", 0.2296, 0, 0.4336], ["O", "2c", 0, 0, 0.5], ["O", "4i", 0.3816, 0, 0.7513], ["O", "8j", 0.2614, 0.1588, 0.2494]], "relaxed_in": "r²SCAN", "starting_structure": "a calculated one, made by putting other elements into a structure from the Materials Project or the Crystallography Open Database and relaxing it with the learned potential PET-OMat"}, "ground_state": {"method": "r²SCAN", "program": "dft", "energy_above_hull_meV_per_atom": 48, "magnetic_order": "none"}, "notes_on_the_results": {"notes": ["ε∞ is 4.36 and ε₀ is 20.3, and 1/ε∞ − 1/ε₀, as a mean over directions, is 0.178. The longitudinal polar modes that screen most lie between 24 and 99 meV. One mean stands for them only roughly.", "Electrons, at the zone-boundary point k = (0, 0, 0.5): the conductivity mass is 0.52, and α uses ⟨√m⟩² = 0.54. Summed over the polar modes, α is 2.20, and with a mean phonon of 53 meV the length √(ħ/2mω) is 11.6 Å. The polaron is bound by 119 meV, and its mass is 0.81.", "Holes, at a point near k = (0.14, 0, 0.38): the conductivity mass is 1.2, and α uses ⟨√m⟩² = 1.3. Summed over the polar modes, α is 3.47, and with a mean phonon of 52 meV the length √(ħ/2mω) is 7.5 Å. The polaron is bound by 190 meV, and its mass is 2.9. With the band's anisotropy, the coupling is taken to add to the polaron's mass as α = 3.88 would in a round band. By direction and band, the masses run from about 0.81 to 3.5 or more, so one mass stands for them only roughly.", "The remaining notes are on the crystal's structure and ground state.", "Learned potentials relaxed some other structures of this formula and put them higher, and DFT didn't calculate them, so one may still be lower.", "Without spin–orbit coupling, a wide gap in r²SCAN of an oxide of Bi is typically within about 10% of the measured edge of absorption."]}, "run_times": {"this_property": ["r²SCAN DFPT Γ-point phonons, permittivity and Born charges with their ground state (11 atoms, 96 k-points, further k-points of its own for the field's response): 31 s on 16 vCPUs (AMD EPYC).", "r²SCAN DFPT Γ-point phonons with their ground state (11 atoms, 384 k-points): 53 s on 16 vCPUs (AMD EPYC).", "r²SCAN single point with band energies, 2 runs (11 atoms, 60 k-points): 6 s (bands at 1 k-point) and 14 s (bands at 105 k-points) on 4 vCPUs (AMD EPYC).", "r²SCAN single point with band energies (11 atoms, 60 k-points, bands at 197 k-points): 9 s on 16 vCPUs (AMD EPYC).", "Together these used 26 vCPU-minutes."]}}